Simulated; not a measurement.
{"formula": "V2O5", "space_group": "Pmmn", "property": "relaxed structure and ground state", "method": {"name": "rVV10", "program": "VASP 6.6.1", "in_general": "The crystal is relaxed with density functional theory in VASP, a plane-wave PAW code, using rVV10, a nonlocal van der Waals functional, with spin. DFT starts from a learned potential's guess (PET-MAD or PET-OMat) where that lies near the starting structure, and from the starting structure too where the guess goes far. A few collinear magnetic orders are tried wherever a moment survives, and the relaxation keeps the starting symmetry unless such an order lowers it. All this is at 0 K, for perfectly ordered crystals, without zero-point energy, spin–orbit coupling or a Hubbard U. VASP gives the energies, forces and stresses, and our own optimiser moves the atoms and the cell, with the stress corrected for the finite cutoff."}, "structure": {"origin_choice": 2, "cell": {"a": 3.568, "b": 11.764, "c": 4.295}, "sites": [["V", "4e", 0.25, 0.1026, 0.1119], ["O", "2a", 0.25, 0.25, 1.0054], ["O", "4e", 0.25, 0.1046, 0.4849], ["O", "4e", 0.25, 0.5688, 0.9975]], "relaxed_in": "rVV10", "starting_structure": "a measured one from the Crystallography Open Database", "before_relaxation": {"space_group": "Pmmn", "origin_choice": 2, "cell": {"a": 3.564, "b": 11.512, "c": 4.368}, "sites": [["V", "4e", 0.25, 0.1012, 0.1083], ["O", "2a", 0.25, 0.25, 0.999], ["O", "4e", 0.25, 0.1043, 0.469], ["O", "4e", 0.25, 0.5689, 0.997]]}}, "values": {"volume_Å3_per_atom": 12.88, "density_g_per_cm3": 3.35, "formation_energy_eV_per_atom": -2.435, "band_gap_eV": 1.63, "least_direct_gap_eV": 1.96, "magnetic_order": "none"}, "measured": ["Measured at 292 K: a = 3.564 Å, b = 11.512 Å and c = 4.368 Å (Enjalbert and Galy, Acta Crystallographica C, 1986; COD 2020756). The relaxed volume is 0.6% larger. In the measured cell, the relaxed fractional coordinates put every atom within 0.07 Å of its measured place."], "notes_on_the_results": {"notes": ["Relaxed V₂O₅: space group Pmmn, 14 atoms in the primitive cell, 12.88 Å³ per atom, 3.35 g/cm³", "Neighbours: V has 5 O at 1.60 to 2.07 Å [distorted VO₅ square pyramid; 1 more O at 2.69 Å]. O1 has 2 V at 1.79 Å (150° apart). O2 has 1 V at 1.60 Å. O3 has 3 V (2 at 1.89 and 1 at 2.07 Å). The shortest V–V distance is 3.15 Å.", "The strongest bonds, judged by their lengths, form layers, and the shortest contact between those is V–O at 2.69 Å. The longer bonds between the layers would make it count as three-dimensional if all were about 0.1 Å shorter, so calling it layered says little about how firmly the layers hold.", "Formation energy: −2.435 eV per atom, from bcc V (space group Im-3m) and O₂ molecules.", "Magnetism: no moments survive from a start with parallel spins.", "Band gap (rVV10): 1.63 eV, indirect, from a point near k = (0.45, 0, 0.5) to Γ. The least direct gap is 1.96 eV, at the zone-boundary point k = (0, 0, 0.5). Here k is in the reciprocal axes of the conventional cell."]}, "run_times": {"this_calculation": ["VASP, rVV10 single point (14 atoms, 24 k-points, spin-polarised, light settings): 2.2 min on 16 vCPUs (Intel Xeon).", "The learned potential PET-OMat, finite-difference Hessian to precondition DFT's relaxation, 3 runs (14 atoms): 8 to 10 s each on 4 vCPUs (AMD EPYC), summing to 27 s.", "VASP, rVV10 relaxation, 3 runs (14 atoms): from 2.8 min (32 k-points, 3 steps) to 7.7 min (24 k-points, 10 steps) on 16 vCPUs (AMD EPYC), summing to 15 min.", "VASP, rVV10 single point with band energies (14 atoms, 60 k-points, bands at 109 k-points): 5.7 min on 16 vCPUs (AMD EPYC).", "Together these used 6.2 vCPU-hours."]}}